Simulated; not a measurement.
{"material": "amorphous Sb₃₃As₁₇Se₅₀", "family": "infrared chalcogenide glasses", "design": {"base": "Se", "second": "Sb", "second_percent": 33, "third": "As", "third_percent": 17, "fourth": null, "fourth_percent": 0}, "nominal_atomic_percent": {"As": 17.0, "Sb": 33.0, "Se": 50.0}, "method": "One cell of this glass, which learned potentials quenched from the melt and DFT then relaxed. One cell's values scatter about the glass's. The melts were cooled under a load, which was chosen to bring six trial glasses near their measured densities. So fast a quench leaves more disorder than a real glass has, and the composition may really crystallise or unmix. VASP then calculated the cells in r²SCAN+rVV10 at one k-point, without spin. A cell counts as relaxed if no force is over 0.15 eV/Å. A learned potential proposes how the ions follow a strain or a field, and directions in which it slides are pinned. That can leave one cell's modulus a fifth too high. The moduli are Voigt's averages, an upper bound. Neighbours are counted within 0.4 Å of the sum of their covalent radii but not across four-membered rings, and their means are over the atoms. The mean bond length averages each kind of bond's median. The formation energy is from the elements' crystals and molecules, whose runs had their own cutoff and k-meshes, with no correction. The electrons' responses are plain r²SCAN's. The spectrum is of independent electrons on a finer mesh, with the empty bands raised by HSE06's shift. Tauc's line is fitted where α is 100,000 to 400,000 per cm. The index is at 1550 nm, from that spectrum alone. The index leaves out the defects' absorption, below the Tauc gap or under 0.25 eV in r²SCAN. A nearly gapless cell's index can be a fifth from the others'.", "check_against_measurements": {"summary": "Against measurements on chalcogenide films and glasses, this method's mean error, and its root-mean-square error in a change, were: density 3% low and 4% (32 cases, and 1 with no value); Young's modulus 14% low and 20% (32 cases); index 7% high and 11% (18 cases); dielectric constant κ 4% high and 24% (8 cases, and 2 with no value); Tauc gap 22% low and 29% (27 cases). Over amorphous materials of all sorts, they were 1% high and 2% for 50 bond lengths, and 1% high and 13% for 53 coordination numbers. Between like materials the Tauc gap did no better than predicting no change. There were too few cases to judge dielectric constant κ. No formation energy or thermal conductivity was compared.", "properties": {"density": {"bar": "met", "least_change_taken_as_resolved": "10%"}, "Young's modulus": {"bar": "missed, with an error in a change of 20%, against a bar of 13% and 44% for predicting no change", "least_change_taken_as_resolved": "22%"}, "refractive index": {"bar": "missed, with an error in a change of 11%, against a bar of 3.5% and 22% for predicting no change", "least_change_taken_as_resolved": "13%"}, "mean bond length": {"bar": "missed, with an error in a change of 2.7% among films, against a bar of 2% and 22% for predicting no change", "least_change_taken_as_resolved": "4%"}, "mean coordination number": {"bar": "missed, with an error in a change of 13% (15% among films), against a bar of 10% and 69% for predicting no change", "least_change_taken_as_resolved": "17%"}}, "failed": {"Tauc gap, between like materials": "an error in a change of 29%, against a bar of 9% and 24% for predicting no change"}}, "atoms_in_the_cell": {"As": 17, "Sb": 33, "Se": 50}, "density_g_per_cm3": 5.195, "youngs_modulus_gpa": 24.11, "mean_coordination": 2.58, "mean_bond_length_angstrom": 2.612, "formation_energy_ev_per_atom": -0.117, "static_dielectric_constant": 26.798, "refractive_index": 3.484, "tauc_gap_ev": 1.27, "bulk_modulus_gpa": 18.078, "shear_modulus_gpa": 9.435, "electronic_dielectric_constant": 11.289, "hse06_gap_between_levels_at_gamma_ev": 1.298, "failures": [], "structure_from_the_learned_potential": {"cubic_cell_side_angstrom": 14.275, "positions_angstrom": {"As": [[9.883, 0.687, 2.616], [5.157, 3.561, 6.137], [11.655, 12.015, 10.552], [3.544, 3.267, 13.593], [7.241, 11.632, 11.951], [2.955, 7.928, 11.308], [5.117, 10.566, 12.698], [11.828, 3.617, 1.671], [6.205, 3.331, 11.304], [6.449, 13.849, 11.099], [7.154, 2.658, 9.161], [4.223, 1.935, 11.611], [9.869, 3.161, 3.06], [5.155, 1.88, 7.936], [0.479, 7.899, 11.02], [5.738, 5.772, 11.731], [10.795, 11.421, 8.323]], "Sb": [[1.856, 4.333, 6.185], [11.703, 2.406, 13.554], [3.863, 13.606, 5.823], [5.281, 8.712, 4.41], [7.112, 12.666, 4.023], [2.261, 10.782, 4.211], [13.148, 2.974, 8.496], [5.086, 7.149, 8.216], [7.494, 4.899, 7.589], [8.656, 6.146, 13.322], [8.568, 7.396, 5.63], [7.74, 2.277, 13.368], [7.083, 9.712, 1.501], [14.089, 13.559, 9.984], [1.605, 7.353, 3.573], [12.843, 12.273, 0.747], [12.286, 6.179, 1.187], [8.33, 13.367, 9.25], [12.286, 13.682, 5.614], [0.638, 5.437, 12.154], [1.06, 10.864, 12.316], [0.691, 3.187, 2.055], [3.96, 6.593, 0.377], [9.565, 1.607, 6.853], [4.859, 2.907, 2.977], [4.435, 12.562, 9.801], [10.558, 10.238, 12.308], [0.654, 7.984, 8.324], [10.236, 8.783, 8.61], [2.898, 2.537, 9.361], [10.714, 9.704, 3.0], [11.803, 5.38, 6.423], [1.723, 13.944, 2.116]], "Se": [[9.289, 11.134, 1.356], [0.195, 9.25, 4.651], [0.541, 2.134, 6.659], [11.226, 2.679, 5.063], [12.825, 11.542, 7.039], [4.805, 1.669, 0.583], [4.576, 13.0, 3.359], [3.522, 12.374, 12.262], [11.092, 8.097, 10.964], [1.371, 6.853, 14.258], [7.787, 10.815, 9.668], [3.32, 4.938, 2.333], [7.081, 8.321, 13.54], [12.239, 11.783, 3.332], [10.083, 13.707, 11.182], [3.356, 7.321, 5.533], [6.889, 6.79, 3.725], [0.978, 5.393, 8.462], [3.928, 8.716, 1.812], [12.73, 9.901, 13.765], [0.72, 11.01, 9.76], [6.449, 8.95, 6.968], [12.386, 7.971, 7.283], [7.396, 4.422, 0.578], [2.478, 14.202, 9.03], [9.754, 3.293, 12.032], [10.088, 0.5, 0.217], [1.028, 11.52, 1.174], [12.423, 5.419, 12.936], [7.484, 0.613, 2.7], [5.811, 11.727, 0.418], [0.247, 13.378, 12.531], [3.658, 9.07, 9.315], [3.32, 11.154, 6.581], [9.681, 13.507, 5.702], [1.142, 13.1, 4.54], [10.045, 4.814, 8.313], [0.096, 5.395, 4.584], [1.376, 2.315, 13.925], [6.495, 13.502, 6.407], [10.653, 6.288, 4.297], [14.138, 2.176, 10.684], [11.809, 0.688, 8.063], [2.516, 2.075, 3.798], [3.577, 5.612, 10.654], [9.199, 9.922, 5.128], [13.65, 0.848, 2.124], [7.489, 3.342, 5.485], [9.98, 7.282, 0.948], [6.997, 6.962, 10.082]]}}, "structure_relaxed_by_dft": {"cubic_cell_side_angstrom": 14.348, "positions_angstrom": {"As": [[9.882, 0.708, 2.699], [5.193, 3.231, 6.369], [11.763, 12.055, 10.625], [3.593, 3.284, 13.602], [7.269, 11.648, 12.079], [2.733, 8.451, 11.525], [5.124, 10.6, 12.827], [11.86, 3.605, 1.722], [6.322, 3.286, 11.441], [6.452, 13.85, 11.261], [7.345, 2.645, 9.278], [4.345, 1.839, 11.716], [9.854, 3.216, 3.074], [5.377, 1.632, 8.223], [0.359, 7.827, 11.048], [5.549, 5.671, 11.728], [10.816, 11.411, 8.422]], "Sb": [[1.94, 4.315, 5.972], [11.774, 2.316, 13.7], [3.84, 13.601, 5.856], [5.307, 8.795, 4.667], [7.043, 12.647, 4.039], [2.173, 10.897, 4.039], [13.423, 3.283, 8.568], [4.926, 7.022, 8.329], [7.343, 4.808, 7.499], [8.58, 6.175, 13.418], [8.662, 7.478, 5.631], [7.827, 2.35, 13.561], [7.069, 9.723, 1.561], [14.233, 13.516, 10.046], [1.618, 7.446, 3.512], [12.858, 12.319, 0.664], [12.333, 6.135, 1.084], [8.334, 13.345, 9.359], [12.326, 13.904, 5.958], [0.845, 5.439, 12.279], [1.254, 10.734, 12.225], [0.766, 3.27, 1.953], [3.885, 6.837, 0.27], [9.701, 1.869, 6.983], [4.843, 3.081, 2.837], [4.459, 12.592, 9.919], [10.613, 10.264, 12.372], [0.762, 8.022, 8.363], [10.37, 8.723, 8.689], [3.093, 2.586, 9.488], [10.793, 9.87, 2.968], [11.858, 5.361, 6.357], [1.706, 14.048, 2.033]], "Se": [[9.262, 11.173, 1.304], [0.156, 9.316, 4.577], [0.627, 2.184, 6.737], [11.312, 2.73, 5.033], [12.801, 11.59, 7.083], [4.882, 1.727, 0.594], [4.561, 13.134, 3.354], [3.489, 12.389, 12.376], [11.156, 8.086, 11.078], [1.31, 7.187, 14.286], [7.838, 10.799, 9.802], [3.271, 5.062, 2.175], [6.994, 8.327, 13.672], [12.202, 12.024, 3.275], [10.13, 13.712, 11.268], [3.352, 7.293, 5.53], [6.919, 6.908, 3.778], [1.2, 5.437, 8.304], [3.978, 8.827, 1.867], [12.646, 9.888, 13.996], [0.786, 11.067, 9.7], [6.412, 8.902, 7.094], [12.501, 7.917, 7.411], [7.476, 4.471, 0.741], [2.554, 14.228, 9.124], [9.843, 3.436, 12.272], [10.131, 0.436, 0.3], [0.999, 11.655, 1.082], [12.649, 5.241, 12.989], [7.481, 0.57, 2.784], [5.862, 11.795, 0.426], [0.299, 13.503, 12.523], [3.563, 9.064, 9.333], [3.296, 11.096, 6.423], [9.754, 13.744, 5.925], [1.104, 13.217, 4.463], [10.063, 4.809, 8.21], [0.097, 5.433, 4.498], [1.481, 2.218, 13.971], [6.479, 13.451, 6.451], [10.697, 6.372, 4.271], [0.057, 2.662, 10.797], [11.903, 0.96, 8.28], [2.522, 2.13, 3.698], [3.589, 5.362, 10.432], [9.25, 10.005, 5.107], [13.753, 0.959, 2.081], [7.42, 3.186, 5.426], [10.097, 7.388, 0.741], [6.914, 6.815, 10.097]]}}, "run_times": ["melt and quench on a learned NEP in LAMMPS, and an anneal on PET-MAD-S 1.6, 6 runs (100 atoms): 1,118 to 1,229 s each on 4 vCPUs (AMD EPYC).", "r²SCAN+rVV10 relaxation in VASP, 6 runs (100 atoms): 502 to 1,097 s each on 16 vCPUs (AMD EPYC, Intel Xeon).", "r²SCAN response to a field in VASP, 4 runs (100 atoms): 1,803 to 2,129 s each on 16 vCPUs (AMD EPYC).", "r²SCAN+rVV10 force constants in VASP, 4 runs (100 atoms): 395 to 721 s each on 16 vCPUs (AMD EPYC, Intel Xeon).", "r²SCAN+rVV10 elastic constants in VASP, 6 runs (100 atoms): 589 to 1,351 s each on 16 vCPUs (AMD EPYC, Intel Xeon).", "HSE06 levels in VASP, 4 runs (100 atoms): 157 to 223 s each on 16 vCPUs (AMD EPYC, Intel Xeon).", "r²SCAN optical spectrum in VASP, 4 runs (100 atoms): 370 to 749 s each on 16 vCPUs (AMD EPYC, Intel Xeon)."]}